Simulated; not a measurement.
{"series": "Binding of Br⁻, to give Ru(III) with n × bromide, at a net charge of +3 − n", "what_changes": "the number of ligands, n", "about": "These values are gathered from the members' own records, and the series may have further members that aren't given here. A pair of members is compared in the methods that have both. The methods disagree on it if two put it in opposite orders, each by more than any stated margin, and it's otherwise too close to tell if one is within that margin. Signs are counted likewise. A percentage is null where the mean size is within the margin. Agreement between methods doesn't show that they're right.", "quantities": [{"quantity": "log₁₀ K of binding, with 12 outer waters", "methods_and_checks": ["Single points in def2-TZVPD and SMD water, with any CCSD(T) in a local approximation (DLPNO) and near its basis limit, on B3LYP-D4's structures and vibrations of the lowest forms that a learned potential proposed, at 25 °C. Any CCSD(T) has ωB97M-V's outer waters. All methods share their arrangements, which scatter by about 6 kJ/mol a solute, so small differences between members may be chance. Against 553 binding constants that were measured, or follow from measured constants, ωB97M-V's values with 12 outer waters were 2.5 powers of ten off on average (50% of their mean size), with a mean error of +1.8. The other methods' average misses were: PBE0-D3(BJ) 3.3, r²SCAN-D4 2.9, CCSD(T) 2.5 (on 131). Between like-charged cases that differ only in the ion or the ligand, the 2741 changes were off by 67% of their measured mean size, and 92% of the 1754 of a power of ten or more had the right sign. Within one oxidation state, the 2708 changes were off by 67% of their measured mean size, and 92% of the 1736 of a power of ten or more had the right sign. The check of ωB97M-V, whose marks were 2 powers of ten, 50% and 85%, was missed."], "members": [{"member": "n = 1", "note": "[Ru(H₂O)₆]³⁺ + Br⁻ ⇌ [RuBr(H₂O)₅]²⁺ + H₂O.", "ωB97M-V": 1.2, "PBE0-D3(BJ)": 1.4, "r²SCAN-D4": 1.3}, {"member": "n = 2", "note": "[RuBr(H₂O)₅]²⁺ + Br⁻ ⇌ [RuBr₂(H₂O)₄]⁺ + H₂O.", "ωB97M-V": 0.3, "PBE0-D3(BJ)": 1.1, "r²SCAN-D4": 0.6}], "agreement": {"margin": 0.5, "all methods": {"on_each_member's_sign": {"agree": 1, "disagree": 0, "too_close_to_tell": 1}, "on_each_pair's_order": {"agree": 0, "disagree": 0, "too_close_to_tell": 1}}, "PBE0-D3(BJ) against ωB97M-V": {"on_each_member's_sign": {"agree": 1, "disagree": 0, "too_close_to_tell": 1}, "on_each_pair's_order": {"agree": 0, "disagree": 0, "too_close_to_tell": 1}, "mean_difference": 0.5, "mean_absolute_difference_as_percent_of_the_mean_size": 66.7, "mean_absolute_difference_in_changes_between_members_as_percent_of_their_mean_size": 66.7}, "r²SCAN-D4 against ωB97M-V": {"on_each_member's_sign": {"agree": 1, "disagree": 0, "too_close_to_tell": 1}, "on_each_pair's_order": {"agree": 1, "disagree": 0}, "mean_difference": 0.2, "mean_absolute_difference_as_percent_of_the_mean_size": 26.7, "mean_absolute_difference_in_changes_between_members_as_percent_of_their_mean_size": 22.2}}}, {"quantity": "log₁₀ K of binding, with no outer waters", "methods_and_checks": ["Single points in def2-TZVPD and SMD water, with any CCSD(T) in a local approximation (DLPNO) and near its basis limit, on B3LYP-D4's structures and vibrations of the lowest forms that a learned potential proposed, at 25 °C. Each species' form was chosen by ωB97M-V, allowing for outer waters, and so needn't be its lowest without them, or in another method. Against 553 binding constants that were measured, or follow from measured constants, ωB97M-V's values with no outer waters were 9.3 powers of ten off on average (185% of their mean size), with a mean error of +9.3. The other methods' average misses were: PBE0-D3(BJ) 10.0, r²SCAN-D4 10.1, LC-ωPBE-D3(BJ) 10.4, CCSD(T) 9.1 (on 188). Between like-charged cases that differ only in the ion or the ligand, the 2741 changes were off by 121% of their measured mean size, and 93% of the 1754 of a power of ten or more had the right sign. Within one oxidation state, the 2708 changes were off by 120% of their measured mean size, and 93% of the 1736 of a power of ten or more had the right sign. The check of ωB97M-V, whose marks were 2 powers of ten, 50% and 85%, was missed."], "members": [{"member": "n = 1", "note": "[Ru(H₂O)₆]³⁺ + Br⁻ ⇌ [RuBr(H₂O)₅]²⁺ + H₂O.", "ωB97M-V": 12.0, "PBE0-D3(BJ)": 13.6, "r²SCAN-D4": 13.9, "LC-ωPBE-D3(BJ)": 12.3}, {"member": "n = 2", "note": "[RuBr(H₂O)₅]²⁺ + Br⁻ ⇌ [RuBr₂(H₂O)₄]⁺ + H₂O.", "ωB97M-V": 10.6, "PBE0-D3(BJ)": 12.1, "r²SCAN-D4": 12.1, "LC-ωPBE-D3(BJ)": 10.9}], "agreement": {"margin": 0.5, "all methods": {"on_each_member's_sign": {"agree": 2, "disagree": 0}, "on_each_pair's_order": {"agree": 1, "disagree": 0}}, "PBE0-D3(BJ) against ωB97M-V": {"on_each_member's_sign": {"agree": 2, "disagree": 0}, "on_each_pair's_order": {"agree": 1, "disagree": 0}, "mean_difference": 1.55, "mean_absolute_difference_as_percent_of_the_mean_size": 13.7, "mean_absolute_difference_in_changes_between_members_as_percent_of_their_mean_size": 7.1}, "r²SCAN-D4 against ωB97M-V": {"on_each_member's_sign": {"agree": 2, "disagree": 0}, "on_each_pair's_order": {"agree": 1, "disagree": 0}, "mean_difference": 1.7, "mean_absolute_difference_as_percent_of_the_mean_size": 15.0, "mean_absolute_difference_in_changes_between_members_as_percent_of_their_mean_size": 28.6}, "LC-ωPBE-D3(BJ) against ωB97M-V": {"on_each_member's_sign": {"agree": 2, "disagree": 0}, "on_each_pair's_order": {"agree": 1, "disagree": 0}, "mean_difference": 0.3, "mean_absolute_difference_as_percent_of_the_mean_size": 2.7, "mean_absolute_difference_in_changes_between_members_as_percent_of_their_mean_size": 0.0}}}, {"quantity": "the product's shortest bond from the centre to that ligand, in Å", "methods_and_checks": ["B3LYP-D4 in C-PCM water, with no outer waters. Each species' form was chosen by ωB97M-V, allowing for outer waters, and so needn't be its lowest without them, or in another method."], "members": [{"member": "n = 1", "note": "In [RuBr(H₂O)₅]²⁺.", "B3LYP-D4": 2.456}, {"member": "n = 2", "note": "In [RuBr₂(H₂O)₄]⁺.", "B3LYP-D4": 2.461}]}]}